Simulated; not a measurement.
{"material": "amorphous La₀.₇Al₀.₃O₁.₅ on InSb", "family": "amorphous insulators on silicon, germanium and other cubic channels", "design": {"channel": "InSb", "host": "La", "guest": "Al", "share": 0.3, "nitrogen": 0}, "what": "one periodic stack of amorphous La₀.₇Al₀.₃O₁.₅ and InSb(001), with two interfaces", "formula": "Al21In48La49O117Sb40", "method": "A stack is periodic, with two abrupt interfaces on InSb(001), and has no native oxide, interlayer, hydrogen or fixed charge. Both of the channel's faces end in In. The insulator has just enough extra anions to take the electrons of the faces' cut bonds. The insulator was melted and quenched between the faces by the learned potential PET-MAD, with every mass set to 25 u, under restraints that keep the channel whole, its back bonds free of anions, the anions apart and the film unpolarised. Then r²SCAN relaxed it for up to about eight steps at one k-point, with the channel's inner planes held, and lined up the two sides by the potentials at their atoms. The insulator's edges are medians over 6 cells of the glass alone, which PET-MAD quenched and r²SCAN relaxed. They are from PBE0 with 1/ε∞ of exact exchange, in one snapshot of PET-MAD's zero-point and 300 K vibrations. The channel's edges are HSE06's at r²SCAN's lattice, with the valence edge raised as spin–orbit coupling raises r²SCAN's. The code is our DFT code, but for the channel's lattice and spin–orbit shift and the glass's ε∞, which are VASP's.", "check_against_measurements": {"summary": "This method failed its check, against internal photoemission from one group on 12 channels and photoemission from seven groups on silicon. Between channels, a change in the insulator's conduction edge over the channel's valence edge was 0.68 eV off (root mean square), where 0.5 was allowed and predicting no change gives 0.70. A change of insulator was 0.69 eV off for electrons, against 0.64, and 0.87 for holes, against 0.92. Without silica, both were about twice as far off as predicting no change. Against internal photoemission, the conduction edges of insulators other than silica lay 0.5 eV too low on silicon, on average, and 0.5 eV too high on germanium. Barriers for holes were 0.7 eV too high on average, and Al₂O₃'s and HfO₂'s on silicon 0.9 to 2.3 eV too high. Nine of the alloy channels weren't compared, SiGe among them. The channel's gap, which the barrier for electrons subtracts, is unchecked, as are the density, the permittivity and the bonds.", "properties": {}}, "caveats": ["The potential feels no long-range field, and it sets where the ions near the interface end up, and so the interface's dipole. Melting eight pairs again in r²SCAN moved their mean barriers by up to 0.7 eV, and the standard errors leave that out.", "A stack has a gap if r²SCAN gives it over 0.3 eV at its one k-point. The others are averaged in, and the mean is unsound if they are the majority.", "By our own rule, a cell is partly crystallised if its cations' strongest Bragg peak is over half a perfect crystal's. Glassy ones have 0.15 to 0.4 of it, and some lie between.", "The hybrid's gaps of these glasses can miss those of real films by about 2 eV either way. Silica's is 9.9 eV against a measured 8.9 (Afanas'ev and Stesmans, 2000)."], "caution": "Some of these results are doubtful; see the notes after them.", "this_stack": {"electron_barrier_ev": 3.074, "hole_barrier_ev": 2.416, "r2scan_gap_at_one_k_point_ev": 1.025}, "mean_of_all_stacks": {"electron_barrier_ev": 3.241, "hole_barrier_ev": 2.249, "percent_with_a_gap": 100.0}, "partly_crystallised": false, "strongest_bragg_peak_of_the_cations": 0.158, "mean_atom_of_the_channel_faces": {"bonds_to_insulator_anions": 2.25, "bonds_to_insulator_cations": 0.0, "bonds_along_the_face": 0.0, "share_with_under_four_bonds": 0.0}, "largest_force_left_ev_angstrom": 0.042, "quench_ps": 14.4, "structure_from_learned_potential": {"lattice_angstrom": [[13.113, 0.0, 0.0], [0.0, 13.113, 0.0], [0.0, 0.0, 35.318]], "sites_fractional": [["In", 0.0533, 0.9871, 0.494], ["In", 0.2004, 0.2165, 0.4673], ["In", 0.9754, 0.4573, 0.4608], ["In", 0.2753, 0.7615, 0.4657], ["In", 0.4622, 0.9633, 0.4649], ["In", 0.7692, 0.2625, 0.4455], ["In", 0.4865, 0.5035, 0.4725], ["In", 0.6924, 0.7223, 0.464], ["Sb", 0.1225, 0.3645, 0.4157], ["Sb", 0.3604, 0.1207, 0.424], ["Sb", 0.1212, 0.877, 0.4271], ["Sb", 0.375, 0.6188, 0.4185], ["Sb", 0.6124, 0.3835, 0.4178], ["Sb", 0.8941, 0.1042, 0.4194], ["Sb", 0.6151, 0.8758, 0.4161], ["Sb", 0.8658, 0.6256, 0.4257], ["In", 0.9926, 0.2409, 0.3701], ["In", 0.2444, 0.9974, 0.3734], ["In", 0.9979, 0.7505, 0.3748], ["In", 0.2477, 0.4979, 0.3711], ["In", 0.4951, 0.2457, 0.3731], ["In", 0.7547, 0.0064, 0.3711], ["In", 0.496, 0.7451, 0.3701], ["In", 0.7484, 0.4992, 0.372], ["Sb", 0.125, 0.125, 0.3249], ["Sb", 0.375, 0.375, 0.3249], ["Sb", 0.125, 0.625, 0.3249], ["Sb", 0.375, 0.875, 0.3249], ["Sb", 0.625, 0.125, 0.3249], ["Sb", 0.875, 0.375, 0.3249], ["Sb", 0.625, 0.625, 0.3249], ["Sb", 0.875, 0.875, 0.3249], ["In", 0.0, 0.0, 0.2785], ["In", 0.25, 0.25, 0.2785], ["In", 0.0, 0.5, 0.2785], ["In", 0.25, 0.75, 0.2785], ["In", 0.5, 0.0, 0.2785], ["In", 0.75, 0.25, 0.2785], ["In", 0.5, 0.5, 0.2785], ["In", 0.75, 0.75, 0.2785], ["Sb", 0.125, 0.375, 0.2321], ["Sb", 0.375, 0.125, 0.2321], ["Sb", 0.125, 0.875, 0.2321], ["Sb", 0.375, 0.625, 0.2321], ["Sb", 0.625, 0.375, 0.2321], ["Sb", 0.875, 0.125, 0.2321], ["Sb", 0.625, 0.875, 0.2321], ["Sb", 0.875, 0.625, 0.2321], ["In", 0.0, 0.25, 0.1856], ["In", 0.25, 0.0, 0.1856], ["In", 0.0, 0.75, 0.1856], ["In", 0.25, 0.5, 0.1856], ["In", 0.5, 0.25, 0.1856], ["In", 0.75, 0.0, 0.1856], ["In", 0.5, 0.75, 0.1856], ["In", 0.75, 0.5, 0.1856], ["Sb", 0.125, 0.125, 0.1392], ["Sb", 0.375, 0.375, 0.1392], ["Sb", 0.125, 0.625, 0.1392], ["Sb", 0.375, 0.875, 0.1392], ["Sb", 0.625, 0.125, 0.1392], ["Sb", 0.875, 0.375, 0.1392], ["Sb", 0.625, 0.625, 0.1392], ["Sb", 0.875, 0.875, 0.1392], ["In", 0.0094, 0.9876, 0.0927], ["In", 0.2432, 0.2586, 0.0946], ["In", 0.9948, 0.5093, 0.0901], ["In", 0.2447, 0.7546, 0.0922], ["In", 0.4987, 0.0016, 0.0931], ["In", 0.7514, 0.2489, 0.0942], ["In", 0.5074, 0.4935, 0.095], ["In", 0.753, 0.7515, 0.0921], ["Sb", 0.1312, 0.3871, 0.0448], ["Sb", 0.3859, 0.1485, 0.0513], ["Sb", 0.1317, 0.8759, 0.0382], ["Sb", 0.3831, 0.625, 0.0517], ["Sb", 0.6443, 0.3886, 0.0477], ["Sb", 0.8757, 0.1146, 0.0524], ["Sb", 0.6325, 0.8837, 0.0435], ["Sb", 0.8843, 0.649, 0.0404], ["In", 0.0033, 0.2406, 0.0112], ["In", 0.2245, 0.0593, 0.0114], ["In", 0.9907, 0.7847, 0.9845], ["In", 0.295, 0.4805, 0.0044], ["In", 0.5069, 0.2845, 0.0018], ["In", 0.7856, 0.9878, 0.9984], ["In", 0.5229, 0.7279, 0.0061], ["In", 0.734, 0.5416, 0.9983], ["O", 0.5476, 0.0392, 0.5061], ["Al", 0.4193, 0.2511, 0.6121], ["O", 0.452, 0.9971, 0.7034], ["La", 0.3097, 0.7218, 0.9287], ["O", 0.231, 0.5079, 0.5675], ["La", 0.5809, 0.2337, 0.5207], ["O", 0.9551, 0.6868, 0.6548], ["Al", 0.8315, 0.1595, 0.8102], ["O", 0.6105, 0.6252, 0.9726], ["O", 0.3323, 0.6997, 0.5794], ["La", 0.0035, 0.9546, 0.7766], ["La", 0.0559, 0.4443, 0.5741], ["O", 0.2783, 0.0848, 0.8675], ["La", 0.5822, 0.2895, 0.7592], ["Al", 0.6234, 0.2455, 0.843], ["O", 0.6421, 0.3871, 0.5537], ["La", 0.7223, 0.4295, 0.6912], ["La", 0.185, 0.417, 0.9183], ["La", 0.559, 0.0151, 0.8438], ["O", 0.6739, 0.8031, 0.5157], ["O", 0.3937, 0.5656, 0.5211], ["La", 0.3063, 0.0802, 0.7197], ["O", 0.7411, 0.1809, 0.4979], ["La", 0.8368, 0.1421, 0.7003], ["O", 0.3029, 0.0582, 0.9582], ["O", 0.8299, 0.8999, 0.7592], ["O", 0.0397, 0.8676, 0.7215], ["O", 0.2394, 0.9143, 0.6958], ["La", 0.1032, 0.8181, 0.8659], ["O", 0.2286, 0.2551, 0.9214], ["O", 0.4686, 0.3616, 0.4983], ["O", 0.929, 0.2508, 0.8032], ["La", 0.8432, 0.9367, 0.904], ["La", 0.759, 0.8138, 0.8195], ["O", 0.207, 0.6965, 0.5158], ["O", 0.4582, 0.1988, 0.5687], ["La", 0.5703, 0.1307, 0.6769], ["O", 0.1542, 0.6686, 0.6617], ["Al", 0.0104, 0.0932, 0.8523], ["Al", 0.7355, 0.7579, 0.5619], ["La", 0.49, 0.0076, 0.5696], ["O", 0.5284, 0.3947, 0.7033], ["La", 0.8389, 0.5909, 0.6163], ["Al", 0.313, 0.2868, 0.7632], ["O", 0.0302, 0.9847, 0.8832], ["La", 0.0396, 0.5466, 0.693], ["O", 0.6341, 0.5508, 0.8922], ["O", 0.7807, 0.1104, 0.7688], ["La", 0.506, 0.4833, 0.933], ["O", 0.6351, 0.9296, 0.787], ["O", 0.611, 0.717, 0.8407], ["O", 0.0664, 0.1501, 0.4871], ["O", 0.4066, 0.3759, 0.8958], ["La", 0.7482, 0.5094, 0.5287], ["La", 0.9451, 0.9274, 0.5836], ["La", 0.7034, 0.9214, 0.6351], ["O", 0.0381, 0.2583, 0.571], ["O", 0.8356, 0.5219, 0.9538], ["O", 0.7744, 0.8946, 0.569], ["O", 0.0762, 0.3907, 0.6502], ["Al", 0.696, 0.6195, 0.7452], ["O", 0.031, 0.7454, 0.9292], ["O", 0.3803, 0.905, 0.8388], ["O", 0.0028, 0.6663, 0.7368], ["O", 0.2565, 0.6951, 0.862], ["La", 0.9123, 0.3431, 0.8606], ["La", 0.4609, 0.9875, 0.9676], ["O", 0.097, 0.842, 0.6151], ["Al", 0.0655, 0.7158, 0.6277], ["Al", 0.239, 0.1229, 0.8208], ["O", 0.4605, 0.5535, 0.8076], ["Al", 0.2168, 0.511, 0.7576], ["O", 0.6462, 0.6438, 0.5667], ["Al", 0.7283, 0.9909, 0.7578], ["O", 0.2267, 0.4754, 0.8595], ["O", 0.8882, 0.4597, 0.662], ["O", 0.5996, 0.3547, 0.9558], ["O", 0.7409, 0.0951, 0.6449], ["O", 0.7574, 0.2308, 0.8429], ["O", 0.6595, 0.4887, 0.7556], ["O", 0.3917, 0.3756, 0.9788], ["La", 0.0073, 0.6805, 0.5226], ["La", 0.43, 0.7127, 0.8307], ["La", 0.4001, 0.206, 0.9155], ["O", 0.8561, 0.3661, 0.4825], ["La", 0.2176, 0.8544, 0.5602], ["O", 0.2776, 0.5988, 0.7261], ["Al", 0.888, 0.3997, 0.9445], ["La", 0.6947, 0.2187, 0.9343], ["La", 0.3129, 0.6113, 0.6429], ["O", 0.8771, 0.4688, 0.5711], ["La", 0.9188, 0.2106, 0.517], ["O", 0.7747, 0.6577, 0.7838], ["O", 0.0051, 0.0909, 0.7289], ["O", 0.3165, 0.9809, 0.5912], ["O", 0.534, 0.8288, 0.5886], ["O", 0.8953, 0.3103, 0.9799], ["O", 0.1747, 0.5922, 0.7944], ["La", 0.507, 0.7195, 0.5372], ["O", 0.45, 0.0035, 0.9025], ["O", 0.6935, 0.9319, 0.8685], ["O", 0.8082, 0.338, 0.9109], ["O", 0.5365, 0.0105, 0.6319], ["O", 0.3897, 0.8451, 0.4975], ["O", 0.0338, 0.5057, 0.5126], ["O", 0.2926, 0.0383, 0.7865], ["La", 0.9159, 0.6159, 0.9021], ["O", 0.8778, 0.8867, 0.9684], ["O", 0.1697, 0.8645, 0.7994], ["O", 0.5203, 0.1568, 0.9644], ["La", 0.1972, 0.1388, 0.5689], ["O", 0.2483, 0.8843, 0.9032], ["O", 0.415, 0.2058, 0.658], ["O", 0.1095, 0.4434, 0.7416], ["La", 0.0782, 0.9873, 0.6708], ["O", 0.6954, 0.2525, 0.7108], ["O", 0.9287, 0.3098, 0.7131], ["Al", 0.9564, 0.3442, 0.6659], ["O", 0.2186, 0.2423, 0.7327], ["O", 0.2833, 0.2486, 0.8105], ["O", 0.6762, 0.006, 0.7128], ["O", 0.9504, 0.7986, 0.821], ["O", 0.5753, 0.6826, 0.7462], ["O", 0.7499, 0.7461, 0.6151], ["O", 0.8942, 0.0542, 0.8318], ["O", 0.8507, 0.1658, 0.5791], ["O", 0.2409, 0.2625, 0.5212], ["O", 0.8017, 0.7552, 0.891], ["La", 0.4579, 0.551, 0.7367], ["O", 0.9133, 0.0231, 0.5215], ["O", 0.4807, 0.5591, 0.6644], ["O", 0.0997, 0.1317, 0.9859], ["O", 0.0422, 0.8493, 0.5347], ["La", 0.9616, 0.6303, 0.7986], ["La", 0.0479, 0.2581, 0.7561], ["La", 0.3839, 0.4102, 0.8343], ["La", 0.67, 0.5326, 0.8292], ["La", 0.5395, 0.8585, 0.7311], ["O", 0.3196, 0.422, 0.7671], ["La", 0.6268, 0.7183, 0.9069], ["O", 0.6671, 0.2683, 0.62], ["O", 0.5802, 0.1604, 0.808], ["O", 0.7505, 0.0468, 0.9453], ["O", 0.0581, 0.6305, 0.8578], ["Al", 0.967, 0.1813, 0.6027], ["O", 0.1844, 0.0041, 0.5285], ["O", 0.9974, 0.435, 0.9161], ["La", 0.584, 0.6852, 0.6368], ["O", 0.0172, 0.1972, 0.883], ["O", 0.3268, 0.4333, 0.6649], ["O", 0.3634, 0.8194, 0.7681], ["O", 0.5802, 0.3652, 0.8268], ["O", 0.4501, 0.674, 0.897], ["O", 0.6751, 0.4877, 0.6298], ["La", 0.2236, 0.2923, 0.6647], ["O", 0.274, 0.5509, 0.951], ["Al", 0.2989, 0.907, 0.7975], ["O", 0.8577, 0.5204, 0.8446], ["La", 0.3475, 0.3806, 0.5453], ["Al", 0.6251, 0.385, 0.603], ["O", 0.1987, 0.1158, 0.6667], ["O", 0.4237, 0.2274, 0.7472], ["O", 0.659, 0.0932, 0.5673], ["O", 0.0413, 0.0693, 0.6042], ["O", 0.488, 0.3746, 0.6155], ["Al", 0.1825, 0.594, 0.8437], ["O", 0.0418, 0.6362, 0.5875], ["O", 0.8399, 0.6801, 0.545], ["O", 0.4056, 0.7497, 0.6646], ["La", 0.1406, 0.1053, 0.9227], ["La", 0.8809, 0.7884, 0.7023], ["O", 0.7566, 0.6168, 0.7011], ["Al", 0.4599, 0.4253, 0.6622], ["O", 0.8943, 0.9226, 0.6564], ["O", 0.6103, 0.5993, 0.4885], ["La", 0.3818, 0.9103, 0.6494], ["Al", 0.7305, 0.1614, 0.6018], ["O", 0.2898, 0.2793, 0.6006], ["O", 0.5731, 0.1921, 0.8844], ["O", 0.1047, 0.103, 0.816], ["La", 0.7314, 0.9951, 0.5159], ["O", 0.934, 0.2247, 0.6468], ["La", 0.197, 0.7696, 0.7318], ["Al", 0.2836, 0.6148, 0.5446], ["O", 0.4451, 0.808, 0.9634], ["O", 0.625, 0.8135, 0.6775], ["Al", 0.3342, 0.9654, 0.8807]]}, "structure_after_r2scan": {"lattice_angstrom": [[13.113, 0.0, 0.0], [0.0, 13.113, 0.0], [0.0, 0.0, 35.318]], "sites_fractional": [["In", 0.0562, 0.9842, 0.4934], ["In", 0.2016, 0.2093, 0.4686], ["In", 0.9753, 0.4572, 0.4587], ["In", 0.2764, 0.7582, 0.4635], ["In", 0.4632, 0.9604, 0.4626], ["In", 0.7694, 0.262, 0.4431], ["In", 0.4885, 0.5024, 0.4721], ["In", 0.6961, 0.7204, 0.464], ["Sb", 0.1247, 0.3603, 0.4159], ["Sb", 0.3595, 0.1181, 0.4227], ["Sb", 0.1242, 0.8761, 0.4256], ["Sb", 0.3756, 0.6151, 0.4174], ["Sb", 0.6126, 0.3825, 0.4163], ["Sb", 0.8932, 0.1036, 0.4167], ["Sb", 0.6158, 0.8713, 0.4152], ["Sb", 0.8666, 0.625, 0.4236], ["In", 0.9937, 0.2418, 0.3697], ["In", 0.2434, 0.9955, 0.3727], ["In", 0.9992, 0.7507, 0.3751], ["In", 0.2446, 0.4954, 0.3713], ["In", 0.4939, 0.2439, 0.3732], ["In", 0.7516, 0.0042, 0.371], ["In", 0.4944, 0.7432, 0.3699], ["In", 0.7483, 0.499, 0.3716], ["Sb", 0.125, 0.125, 0.3249], ["Sb", 0.375, 0.375, 0.3249], ["Sb", 0.125, 0.625, 0.3249], ["Sb", 0.375, 0.875, 0.3249], ["Sb", 0.625, 0.125, 0.3249], ["Sb", 0.875, 0.375, 0.3249], ["Sb", 0.625, 0.625, 0.3249], ["Sb", 0.875, 0.875, 0.3249], ["In", 0.0, 0.0, 0.2785], ["In", 0.25, 0.25, 0.2785], ["In", 0.0, 0.5, 0.2785], ["In", 0.25, 0.75, 0.2785], ["In", 0.5, 0.0, 0.2785], ["In", 0.75, 0.25, 0.2785], ["In", 0.5, 0.5, 0.2785], ["In", 0.75, 0.75, 0.2785], ["Sb", 0.125, 0.375, 0.2321], ["Sb", 0.375, 0.125, 0.2321], ["Sb", 0.125, 0.875, 0.2321], ["Sb", 0.375, 0.625, 0.2321], ["Sb", 0.625, 0.375, 0.2321], ["Sb", 0.875, 0.125, 0.2321], ["Sb", 0.625, 0.875, 0.2321], ["Sb", 0.875, 0.625, 0.2321], ["In", 0.0, 0.25, 0.1856], ["In", 0.25, 0.0, 0.1856], ["In", 0.0, 0.75, 0.1856], ["In", 0.25, 0.5, 0.1856], ["In", 0.5, 0.25, 0.1856], ["In", 0.75, 0.0, 0.1856], ["In", 0.5, 0.75, 0.1856], ["In", 0.75, 0.5, 0.1856], ["Sb", 0.125, 0.125, 0.1392], ["Sb", 0.375, 0.375, 0.1392], ["Sb", 0.125, 0.625, 0.1392], ["Sb", 0.375, 0.875, 0.1392], ["Sb", 0.625, 0.125, 0.1392], ["Sb", 0.875, 0.375, 0.1392], ["Sb", 0.625, 0.625, 0.1392], ["Sb", 0.875, 0.875, 0.1392], ["In", 0.0079, 0.989, 0.0927], ["In", 0.2479, 0.2546, 0.0943], ["In", 0.998, 0.5059, 0.0895], ["In", 0.2463, 0.7536, 0.0914], ["In", 0.4998, 0.0, 0.0921], ["In", 0.7515, 0.2491, 0.0937], ["In", 0.5075, 0.4938, 0.0943], ["In", 0.7545, 0.7501, 0.0913], ["Sb", 0.1375, 0.3843, 0.0447], ["Sb", 0.3876, 0.1456, 0.0495], ["Sb", 0.13, 0.8768, 0.0388], ["Sb", 0.3858, 0.626, 0.0498], ["Sb", 0.6431, 0.3863, 0.0468], ["Sb", 0.876, 0.1153, 0.0513], ["Sb", 0.6335, 0.8809, 0.0422], ["Sb", 0.8847, 0.6432, 0.0402], ["In", 0.0111, 0.2368, 0.0109], ["In", 0.2279, 0.0559, 0.0085], ["In", 0.9902, 0.78, 0.9845], ["In", 0.3006, 0.4795, 0.0024], ["In", 0.5109, 0.279, 0.9987], ["In", 0.7876, 0.9856, 0.9971], ["In", 0.5282, 0.7234, 0.0027], ["In", 0.7375, 0.534, 0.9963], ["O", 0.546, 0.0388, 0.5029], ["Al", 0.4158, 0.2515, 0.6111], ["O", 0.4621, 0.9942, 0.6988], ["La", 0.3174, 0.7107, 0.922], ["O", 0.234, 0.5068, 0.5657], ["La", 0.5807, 0.2312, 0.5182], ["O", 0.9589, 0.6834, 0.6523], ["Al", 0.8347, 0.1545, 0.8067], ["O", 0.6148, 0.6183, 0.9709], ["O", 0.3307, 0.6986, 0.5766], ["La", 0.0156, 0.9451, 0.7735], ["La", 0.0615, 0.4338, 0.5708], ["O", 0.278, 0.0759, 0.8631], ["La", 0.5839, 0.2885, 0.7562], ["Al", 0.6272, 0.2414, 0.8391], ["O", 0.6406, 0.3847, 0.5513], ["La", 0.7232, 0.4233, 0.6889], ["La", 0.1857, 0.4112, 0.917], ["La", 0.5664, 0.011, 0.8399], ["O", 0.6757, 0.8015, 0.5149], ["O", 0.3962, 0.5649, 0.5191], ["La", 0.3148, 0.0813, 0.7088], ["O", 0.7398, 0.1796, 0.494], ["La", 0.8424, 0.1368, 0.6963], ["O", 0.3028, 0.0475, 0.9555], ["O", 0.8399, 0.8951, 0.7563], ["O", 0.0521, 0.8573, 0.7177], ["O", 0.2477, 0.9265, 0.6858], ["La", 0.109, 0.8122, 0.8612], ["O", 0.2331, 0.2487, 0.9187], ["O", 0.4665, 0.3581, 0.4951], ["O", 0.9304, 0.2483, 0.8002], ["La", 0.8495, 0.9285, 0.9024], ["La", 0.7664, 0.8104, 0.8165], ["O", 0.2085, 0.693, 0.5129], ["O", 0.4507, 0.201, 0.5667], ["La", 0.5749, 0.1302, 0.6735], ["O", 0.1563, 0.6597, 0.658], ["Al", 0.0142, 0.0879, 0.8483], ["Al", 0.7375, 0.7565, 0.5612], ["La", 0.4874, 0.0123, 0.5669], ["O", 0.5317, 0.3965, 0.6994], ["La", 0.8511, 0.5865, 0.6133], ["Al", 0.3181, 0.2756, 0.7606], ["O", 0.0342, 0.9801, 0.8797], ["La", 0.0437, 0.5418, 0.6911], ["O", 0.6411, 0.5451, 0.8891], ["O", 0.7854, 0.1061, 0.7646], ["La", 0.515, 0.4759, 0.9297], ["O", 0.6437, 0.9265, 0.7834], ["O", 0.6152, 0.7134, 0.8372], ["O", 0.062, 0.1439, 0.4794], ["O", 0.4185, 0.3674, 0.8926], ["La", 0.7491, 0.5058, 0.5274], ["La", 0.9452, 0.9201, 0.5816], ["La", 0.7076, 0.918, 0.6371], ["O", 0.0361, 0.2513, 0.5675], ["O", 0.8385, 0.5166, 0.952], ["O", 0.7711, 0.8944, 0.5688], ["O", 0.0708, 0.3913, 0.6432], ["Al", 0.6903, 0.6189, 0.7409], ["O", 0.0265, 0.7403, 0.9296], ["O", 0.3888, 0.9035, 0.8333], ["O", 0.9786, 0.6474, 0.7338], ["O", 0.2622, 0.6852, 0.8542], ["La", 0.9155, 0.3368, 0.8584], ["La", 0.4613, 0.9789, 0.9624], ["O", 0.0969, 0.8346, 0.6109], ["Al", 0.0681, 0.7096, 0.6249], ["Al", 0.2421, 0.1158, 0.816], ["O", 0.4581, 0.5486, 0.803], ["Al", 0.2147, 0.4943, 0.7553], ["O", 0.6456, 0.6464, 0.5672], ["Al", 0.738, 0.9843, 0.7538], ["O", 0.232, 0.4694, 0.8595], ["O", 0.8877, 0.4597, 0.6619], ["O", 0.6064, 0.3467, 0.9542], ["O", 0.7462, 0.0918, 0.6407], ["O", 0.7608, 0.2246, 0.8403], ["O", 0.6644, 0.4871, 0.7518], ["O", 0.3981, 0.376, 0.9775], ["La", 0.0105, 0.675, 0.5216], ["La", 0.4354, 0.7087, 0.8255], ["La", 0.4033, 0.1995, 0.9114], ["O", 0.8565, 0.3647, 0.4796], ["La", 0.2213, 0.8557, 0.5579], ["O", 0.2727, 0.5907, 0.7279], ["Al", 0.8941, 0.3953, 0.9432], ["La", 0.6962, 0.2097, 0.9293], ["La", 0.3108, 0.6022, 0.6363], ["O", 0.8816, 0.4638, 0.5674], ["La", 0.921, 0.2067, 0.5134], ["O", 0.7725, 0.6584, 0.7782], ["O", 0.0104, 0.0829, 0.724], ["O", 0.3169, 0.9785, 0.5908], ["O", 0.5136, 0.834, 0.5847], ["O", 0.9083, 0.3166, 0.9813], ["O", 0.1543, 0.5572, 0.7933], ["La", 0.5057, 0.7201, 0.5369], ["O", 0.4523, 0.9991, 0.8983], ["O", 0.7008, 0.9298, 0.8659], ["O", 0.8172, 0.3271, 0.9107], ["O", 0.5482, 0.0134, 0.627], ["O", 0.3876, 0.8443, 0.4947], ["O", 0.0397, 0.5022, 0.5091], ["O", 0.2947, 0.0365, 0.7797], ["La", 0.9202, 0.6127, 0.901], ["O", 0.8783, 0.8822, 0.9685], ["O", 0.1759, 0.8675, 0.8012], ["O", 0.5206, 0.1499, 0.9616], ["La", 0.2007, 0.1329, 0.5769], ["O", 0.2577, 0.8733, 0.8985], ["O", 0.4154, 0.1989, 0.6558], ["O", 0.1208, 0.4232, 0.7318], ["La", 0.0805, 0.987, 0.6672], ["O", 0.698, 0.2481, 0.7073], ["O", 0.9353, 0.3014, 0.7088], ["Al", 0.9548, 0.3429, 0.6619], ["O", 0.2234, 0.2302, 0.7305], ["O", 0.2899, 0.2412, 0.8082], ["O", 0.6906, 0.9904, 0.7075], ["O", 0.9568, 0.7932, 0.8178], ["O", 0.5688, 0.6802, 0.7433], ["O", 0.7587, 0.7447, 0.6145], ["O", 0.8984, 0.0495, 0.8278], ["O", 0.8471, 0.163, 0.5738], ["O", 0.2346, 0.2581, 0.5221], ["O", 0.8061, 0.7518, 0.8887], ["La", 0.4499, 0.5484, 0.733], ["O", 0.9119, 0.0185, 0.5179], ["O", 0.4784, 0.5595, 0.6585], ["O", 0.1025, 0.1278, 0.9836], ["O", 0.0442, 0.846, 0.5306], ["La", 0.9623, 0.6208, 0.7971], ["La", 0.0513, 0.2456, 0.7529], ["La", 0.3859, 0.4053, 0.8316], ["La", 0.6748, 0.5295, 0.8249], ["La", 0.5378, 0.8585, 0.7308], ["O", 0.3221, 0.4112, 0.7643], ["La", 0.6293, 0.7126, 0.9032], ["O", 0.6626, 0.2622, 0.6174], ["O", 0.5854, 0.1567, 0.8038], ["O", 0.7561, 0.0433, 0.9438], ["O", 0.0627, 0.6268, 0.8576], ["Al", 0.9614, 0.1778, 0.5988], ["O", 0.1811, 0.0101, 0.5295], ["O", 0.0011, 0.432, 0.914], ["La", 0.6088, 0.6637, 0.639], ["O", 0.0223, 0.1918, 0.8792], ["O", 0.3294, 0.4325, 0.6644], ["O", 0.3669, 0.8213, 0.7624], ["O", 0.5854, 0.3616, 0.8229], ["O", 0.4554, 0.6616, 0.8914], ["O", 0.6782, 0.4806, 0.6267], ["La", 0.216, 0.3011, 0.6654], ["O", 0.2752, 0.5466, 0.9492], ["Al", 0.3032, 0.9073, 0.793], ["O", 0.8596, 0.5153, 0.8406], ["La", 0.3458, 0.374, 0.543], ["Al", 0.6236, 0.3797, 0.6005], ["O", 0.1908, 0.1291, 0.655], ["O", 0.43, 0.2228, 0.743], ["O", 0.6558, 0.0984, 0.5627], ["O", 0.0324, 0.0641, 0.6021], ["O", 0.4873, 0.3726, 0.6133], ["Al", 0.1822, 0.5827, 0.8409], ["O", 0.0407, 0.6282, 0.5855], ["O", 0.8406, 0.6786, 0.5435], ["O", 0.3607, 0.7399, 0.6731], ["La", 0.1426, 0.1003, 0.9192], ["La", 0.8915, 0.7843, 0.7014], ["O", 0.7323, 0.6219, 0.6932], ["Al", 0.4613, 0.4255, 0.6592], ["O", 0.8997, 0.9207, 0.6544], ["O", 0.6148, 0.5962, 0.4868], ["La", 0.4094, 0.889, 0.6442], ["Al", 0.7296, 0.1589, 0.5983], ["O", 0.2876, 0.2858, 0.6009], ["O", 0.5761, 0.186, 0.8801], ["O", 0.1069, 0.0998, 0.8113], ["La", 0.7313, 0.9944, 0.5153], ["O", 0.9241, 0.2279, 0.6414], ["La", 0.2271, 0.7701, 0.7169], ["Al", 0.2849, 0.6123, 0.5417], ["O", 0.4582, 0.7978, 0.9571], ["O", 0.5813, 0.8179, 0.6689], ["Al", 0.3385, 0.9586, 0.8755]]}, "definitions": "The barrier for holes is the channel's valence edge less the insulator's, and that for electrons is the insulator's conduction edge less the channel's. By our own rule, the glass's valence edge passes over one filled level for every 20 anions, which in oxides usually puts it 0.2 to 0.7 eV under the highest, and with nitrogen can put it further. Its conduction edge passes over up to as many empty levels that are spread over fewer than ten atoms.", "notes_on_the_results": {"caveats": ["The channel has next to no gap in this calculation, and any that the real one has would lower the barrier for electrons."]}, "run_times": ["r²SCAN and HSE06 on the channel's crystal in our DFT code (8 atoms): 59 s on 16 vCPUs (AMD EPYC).", "melt, quench and vibrations of the glass with PET-MAD, 6 runs (100 atoms): 1,392 to 1,941 s each on 4 vCPUs (AMD EPYC).", "r²SCAN relaxation of the glass in our DFT code, 6 runs (100 atoms): 110 to 1,092 s each on 16 vCPUs (AMD EPYC, Intel Xeon).", "levels of the glass in our DFT code, once with HSE06 and twice with dielectric-dependent PBE0, 6 runs (100 atoms): 223 to 820 s each on 16 vCPUs (AMD EPYC, Intel Xeon).", "melt and quench of the insulator on the channel with PET-MAD, 10 runs (275 atoms): 590 to 1,672 s each on 16 vCPUs (AMD EPYC, Intel Xeon).", "r²SCAN relaxation of the stack in our DFT code, 10 runs (275 atoms): 426 to 1,100 s each on 16 vCPUs (AMD EPYC)."]}